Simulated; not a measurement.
{"formula": "Na2Cu2US4", "space_group": "C2/m", "property": "electric field gradients and quadrupole couplings", "method": {"name": "r²SCAN", "program": "dft", "known_error": "In our tests on 74 crystals, none a known magnet or with a U, 83 quadrupole couplings lay typically 10% from the measured ones, but small ones can be far off, and in four salts with nearly degenerate d orbitals Fe's Mössbauer splittings were mostly 1.6 to 3 times too large."}, "notes": ["The gradients are for atoms at rest. Vzz is the tensor's principal value of largest size. A coupling is the size of eQVzz/h, for the isotope's tabulated quadrupole moment Q (Stone, IAEA, INDC(NDS)-0833, 2021). A site's number counts its element's sites in the structure's order.", "Spin–orbit coupling is left out, which can move the gradients at and beside U. In our tests it moved some heavy elements' by next to nothing, and Bi's in Bi₂Se₃ by over half.", "The gradients are those of the magnetic state, whose order, uneven filling of the orbitals or slight distortion can give a site a gradient or an asymmetry that the structure's symmetry forbids. Where it makes a site's atoms differ, the largest is given. An NQR line leaves out the hyperfine field of that order, which would split it.", "The remaining notes are on the crystal's structure and ground state.", "A partly filled 5f shell has several states in r²SCAN, and a calculation can end in one that is up to 0.1 eV per atom above the lowest, with another gap and another ranking of the magnetic orders.", "The ground state's moments on uranium are the spins alone, without the orbital moments that spin–orbit coupling brings. The real moments on uranium, and their order, may be quite different, or they may vanish.", "r²SCAN puts the filled 5f levels of uranium too high and the empty ones too low, so the real gap may be much wider than r²SCAN's.", "With spin–orbit coupling a gap in r²SCAN is usually too narrow, so it needn't be nearer the real one than the gap without.", "r²SCAN can choose the wrong magnetic order, or give one to a crystal that really has none."], "caution": "Some of these results are doubtful; see the notes after them.", "values": {"sites": {"Na": {"Vzz_1e21_V_per_m2": 0.53, "asymmetry": 0.46, "isotope": "23Na", "quadrupole_coupling_size_MHz": 1.34, "highest_NQR_line_MHz": 0.693}, "Cu": {"Vzz_1e21_V_per_m2": 1.1, "asymmetry": 0.8, "Vzz_axis": "at 34° to its shortest bond (to S)", "isotope": "63Cu", "quadrupole_coupling_size_MHz": 5.84, "highest_NQR_line_MHz": 3.22}, "U": {"Vzz_1e21_V_per_m2": null}, "S1": {"Vzz_1e21_V_per_m2": -5.17, "asymmetry": 0.44, "isotope": "33S", "quadrupole_coupling_size_MHz": 8.68, "highest_NQR_line_MHz": 4.48}, "S2": {"Vzz_1e21_V_per_m2": 5.06, "asymmetry": 0.14, "isotope": "33S", "quadrupole_coupling_size_MHz": 8.5, "highest_NQR_line_MHz": 4.26}}}, "structure": {"cell": {"a": 14.068, "b": 3.875, "c": 7.25, "beta": 114.23}, "sites": [["Na", "4i", 0.1338, 0, 0.5652], ["Cu", "4i", 0.3166, 0, 0.0119], ["U", "2a", 0, 0, 0], ["S", "4i", 0.2101, 0, 0.1964], ["S", "4i", 0.4864, 0, 0.252]], "relaxed_in": "r²SCAN", "starting_structure": "a calculated one from the Alexandria database"}, "ground_state": {"method": "r²SCAN", "program": "dft", "energy_above_hull_meV_per_atom": 8, "magnetic_order": "antiferromagnetic", "kind_of_order_is_decided_in_this_method": false}, "notes_on_the_results": {"notes": ["In 10²¹ V/m², Vzz comes out as +17.0 (asymmetry 0.43) at U. That isn't given as a value, since the f shell may be partly filled, and this calculation can't be relied on for which of its orbitals are filled.", "By Löwdin's projections, Cu's d orbitals hold 9.77 electrons, and dxy + dx²−y² − (dxz + dyz)/2 − dz² is +0.03, with z along the axis of Vzz. These counts move charge from anions to cations, so they compare only between sites with like neighbours, and to about 0.03 electron. A positive imbalance makes Vzz more positive, but uneven p orbitals, which aren't counted, often outweigh it.", "Where the asymmetry is near 1, Vzz's sign and axis say little.", "The remaining notes are on the crystal's structure and ground state.", "The magnetic order is undecided, since the lowest states are too close to rank with confidence.", "The gap depends on the order: in r²SCAN and on the same k-points, another state, with a net moment of 2.0 μB per formula unit, has a gap that is 0.19 eV narrower."]}, "run_times": {"this_property": ["r²SCAN single point with electric field gradients (18 atoms, 120 k-points, spin-polarised): 70 s on 16 vCPUs (Intel Xeon).", "r²SCAN single point (18 atoms, 120 k-points, spin-polarised): 92 s on 16 vCPUs (Intel Xeon).", "Together these used 43 vCPU-minutes."]}}